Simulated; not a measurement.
{"formula": "KNiIO6", "space_group": "P312", "property": "infrared spectrum", "method": {"name": "r²SCAN, from the harmonic vibrations at Γ and the Born charges", "program": "dft", "known_error": "In our tests of r²SCAN on 200 measured infrared and Raman lines of 41 crystals, half of the frequencies were within 1.6% and nine in ten within 7%, soft ones worst, but no intensity was compared with a measurement."}, "notes": ["By symmetry, the optical modes are 3A1, seen in Raman spectra alone; 5A2, seen in infrared spectra alone; and 8E, seen in both Raman and infrared spectra.", "Only a few kinds of bond are examined in naming a mode's motion, so it may also stretch others.", "The lines are at their harmonic, transverse frequencies. Stability away from Γ wasn't calculated. Intensities are areas, averaged over directions and for a mole of the formula as it's written. A relative one has the largest as 100, and is null where symmetry forbids the line. Brackets give the direction of the field that is absorbed. Only the main shares of the kinetic energy are given.", "The values leave out spin–orbit coupling.", "The remaining notes are on the crystal's structure and ground state.", "The gap in r²SCAN is typically 20 to 30% too narrow, by our tests."], "values": {"infrared_active_lines": 13, "strongest_line_cm-1": 517, "its_intensity_km_per_mol": 2349, "total_intensity_km_per_mol": 3820, "highest_polar_longitudinal_frequency_cm-1": 721, "lines": [{"frequency_cm-1": 106, "symmetry": "E (⊥ c)", "relative_intensity": 3, "raman_active": true, "kinetic_energy": "K 88%"}, {"frequency_cm-1": 160, "symmetry": "A2 (∥ c)", "relative_intensity": 4, "raman_active": false, "kinetic_energy": "K 79%, O 15%"}, {"frequency_cm-1": 232, "symmetry": "A2 (∥ c)", "relative_intensity": 0, "raman_active": false, "kinetic_energy": "I 43%, Ni 26%, O 26%"}, {"frequency_cm-1": 237, "symmetry": "E (⊥ c)", "relative_intensity": 5, "raman_active": true, "kinetic_energy": "O 99%"}, {"frequency_cm-1": 279, "symmetry": "A2 (∥ c)", "relative_intensity": 0, "raman_active": false, "kinetic_energy": "O 72%, Ni 22%"}, {"frequency_cm-1": 334, "symmetry": "A1", "relative_intensity": null, "raman_active": true, "kinetic_energy": "O 100%"}, {"frequency_cm-1": 346, "symmetry": "E (⊥ c)", "relative_intensity": 22, "raman_active": true, "kinetic_energy": "O 74%, I 24%"}, {"frequency_cm-1": 387, "symmetry": "E (⊥ c)", "relative_intensity": 4, "raman_active": true, "kinetic_energy": "Ni 43%, O 38%, I 19%"}, {"frequency_cm-1": 517, "symmetry": "E (⊥ c)", "relative_intensity": 100, "raman_active": true, "kinetic_energy": "O 76%, Ni 23%", "motion": "stretches Ni–O"}, {"frequency_cm-1": 533, "symmetry": "E (⊥ c)", "relative_intensity": 3, "raman_active": true, "kinetic_energy": "O 89%", "motion": "stretches Ni–O"}, {"frequency_cm-1": 589, "symmetry": "A2 (∥ c)", "relative_intensity": 0, "raman_active": false, "kinetic_energy": "O 89%", "motion": "stretches Ni–O and I–O"}, {"frequency_cm-1": 600, "symmetry": "A1", "relative_intensity": null, "raman_active": true, "kinetic_energy": "O 100%", "motion": "stretches Ni–O"}, {"frequency_cm-1": 625, "symmetry": "E (⊥ c)", "relative_intensity": 3, "raman_active": true, "kinetic_energy": "O 96%", "motion": "stretches I–O"}, {"frequency_cm-1": 676, "symmetry": "A2 (∥ c)", "relative_intensity": 9, "raman_active": false, "kinetic_energy": "O 67%, Ni 21%", "motion": "stretches I–O and Ni–O"}, {"frequency_cm-1": 688, "symmetry": "A1", "relative_intensity": null, "raman_active": true, "kinetic_energy": "O 100%", "motion": "stretches I–O"}, {"frequency_cm-1": 709, "symmetry": "E (⊥ c)", "relative_intensity": 11, "raman_active": true, "kinetic_energy": "O 93%", "motion": "stretches I–O"}]}, "structure": {"cell": {"a": 4.954, "c": 6.076}, "sites": [["K", "1a", 0, 0, 0], ["Ni", "1d", "1/3", "2/3", 0.5], ["I", "1f", "2/3", "1/3", 0.5], ["O", "6l", 0.0028, 0.3769, 0.6733]], "relaxed_in": "r²SCAN", "starting_structure": "a calculated one from the Materials Project"}, "ground_state": {"method": "r²SCAN", "program": "dft", "energy_above_hull_meV_per_atom": 0, "magnetic_order": "none"}, "notes_on_the_results": {"notes": ["The Born charges, as means over directions and each element's atoms, are 1.33 for K, 2.00 for Ni, 4.75 for I and −1.35 for O. A line's dipole needn't follow from the mean Born charges, since their principal values run from 1.10 to 1.77 for K, from 0.79 to 2.60 for Ni, from 1.66 to 6.29 for I and from −2.48 to −0.61 for O."]}, "run_times": {"this_property": ["r²SCAN DFPT Γ-point phonons, permittivity and Born charges with their ground state (9 atoms, 150 k-points, further k-points of its own for the field's response): 22 s on 16 vCPUs (AMD EPYC)."]}}